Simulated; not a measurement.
{"formula": "CsLiTiCl6", "space_group": "P312", "property": "Bader charges", "method": {"name": "r²SCAN+rVV10, with Bader's analysis of the density", "program": "our DFT code", "known_error": "In our tests on over 100 crystals, our DFT code's and VASP's mean charges of an element differed by 0.01 e in the median, and by about 0.3 e at most, in perchlorates, where our DFT code's match a calculation with all the electrons."}, "notes": ["A Bader charge is not an oxidation state: in a salt it's usually smaller, and in an alloy it also counts how the atoms share the space.", "Our own script averages the atoms' charges, and gives any maximum of the density on a bond between two like atoms of a non-metal or metalloid to those atoms.", "The remaining notes are on the crystal's structure and ground state.", "The gap of a halide in r²SCAN+rVV10 is typically 25 to 35% too narrow, by our tests."], "structure": {"cell": {"a": 6.338, "c": 7.719}, "sites": [["Cs", "1a", 0, 0, 0], ["Li", "1d", "1/3", "2/3", 0.5], ["Ti", "1f", "2/3", "1/3", 0.5], ["Cl", "6l", 0.3773, 0.0202, 0.6766]], "relaxed_in": "r²SCAN+rVV10", "starting_structure": "a calculated one from the Alexandria database"}, "values": {"mean_charges_e": {"Cs": 0.9, "Li": 0.91, "Ti": 2.13, "Cl": -0.66}, "mean_basin_volumes_Å3": {"Cs": 38.5, "Li": 3.5, "Ti": 8.2, "Cl": 31.6}}, "ground_state": {"method": "r²SCAN+rVV10", "program": "our DFT code", "energy_above_hull_meV_per_atom": 56, "magnetic_order": "none"}, "notes_on_the_results": {"notes": ["The basins leave out 11% of the cell, where the density is under 0.001 electrons per bohr³."]}, "run_times": {"this_property": ["Our DFT code, r²SCAN+rVV10 single point with Bader charges (9 atoms, 180 k-points): 22 s on 4 vCPUs (Intel Xeon)."]}}